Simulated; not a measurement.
{"formula": "MgHgSi2As4", "space_group": "I-4", "property": "second-order optical susceptibility", "method": {"name": "r²SCAN perturbation theory to third order, for the electrons at low frequency with the ions held", "program": "The DFT code, with our own scripts for the figures over directions", "known_error": "In our tests on CdTe, ZnGeP₂, GaAs and ZnO, whose gaps in r²SCAN are under 1.5 eV, the largest entries were 1.2, 1.2, 1.35 and 3.2 times those measured with infrared light (ZnO's by Zu et al., arXiv:2304.14532), and a smaller entry was far rougher."}, "notes": ["The response has local fields but no excitons, and keeps r²SCAN's own gap, which is about 1.1 eV on its k-mesh, though a mesh can miss the band edges.", "d is half of χ⁽²⁾, in Voigt's notation with x, y and z along a, b and c. Symmetry, and Kleinman's at low frequency, gives the entries that aren't listed, and all change sign in the inverted crystal.", "A powder's d is Kurtz and Perry's root mean square over orientations, which ignores phase matching. The largest d is a size, without its sign.", "The tests that give the known error had no compound of Hg.", "The values leave out spin–orbit coupling."], "caution": "The crystal's structure or ground state is in some doubt; see the notes after the results.", "values": {"powder_d_pm_per_V": 109, "largest_d_with_pump_and_harmonic_polarised_alike_pm_per_V": 149, "light_polarised_for_that_d": "at θ = 55° from z and φ = −42° from x", "d_pm_per_V": {"d14": 129, "d31": -14.4}, "refractive_indices_for_light_polarised": {"across c": 3.419, "along c": 3.35}, "miller_ratio_pm_per_V": 0.094}, "structure": {"cell": {"a": 5.901, "c": 10.878}, "sites": [["Mg", "2a", 0, 0, 0], ["Hg", "2c", 0, 0.5, 0.25], ["Si", "2b", 0, 0, 0.5], ["Si", "2d", 0, 0.5, 0.75], ["As", "8g", 0.2115, 0.2543, 0.6225]], "relaxed_in": "r²SCAN", "starting_structure": "a calculated one from the Open Quantum Materials Database"}, "ground_state": {"method": "r²SCAN", "program": "dft", "energy_above_hull_meV_per_atom": 17, "magnetic_order": "none"}, "notes_on_the_results": {"notes": ["Miller's ratio is the powder's d over the cube of the mean linear susceptibility. The run bounds its own numerical error at 0.04 pm/V in an entry of d.", "The remaining notes are on the crystal's structure and ground state.", "Without spin–orbit coupling, a narrow gap in r²SCAN of a compound of Sb, Te, Hg or Tl can be too wide as well as too narrow."]}, "run_times": {"this_property": ["r²SCAN DFPT Raman tensors and χ⁽²⁾ with their ground state (8 atoms, 4×4×4 k-mesh, 11×11×11 k-mesh for the density and further k-points of its own for the field's response): 14 min on 16 vCPUs (AMD EPYC)."]}}